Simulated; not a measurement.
{"formula": "Ba3Sr3As2P4", "space_group": "P-62m", "property": "surface energy and band edges", "of": {"face": "(1 0 -1 1)", "terminations": ["half a plane of Sr, with Ba at 0.63 Å beneath it as cut", "half a plane of Sr, with Ba at 0.63 Å beneath it as cut"]}, "method": {"name": "r²SCAN+rVV10 on a slab, with HSE06 for the band edges that are marked so", "program": "dft", "known_error": "In our tests on ten faces, ionisation energies were on average 0.4 eV off in HSE06 and 0.8 in r²SCAN, and up to 1.1 and 1.7 too low (MgO), and seven faces' affinities 0.3 and 0.4 eV off on average, and up to 0.9 and 1.2; the surface energy is untested."}, "notes": ["The band edges are the crystal's own, and leave out the face's states in the gap, which either side may hold.", "The cut leaves half of one plane on each side, and a face that ends in a whole plane can have very different values.", "The cut breaks 7.6 Ba–P (3.32 Å), 3.8 Sr–As (3.22 Å) and 2.5 Sr–P (3.07 Å) bonds per nm², for the two new faces together.", "The slab's two sides end in the same planes, but their atoms may lie differently, so its energy and stress are their means, and any pair of numbers has one for each.", "The slab is bare and stoichiometric. A learned potential (PET-OMat) chose its cut and starting positions, from which r²SCAN+rVV10 relaxed it, with its middle held. A reconstruction may have been missed."], "caution": "Some of these results are doubtful; see the notes after them.", "values": {"mean_surface_energy_J_per_m2": 0.8, "ionisation_energy_eV": [2.77, 2.75], "electron_affinity_eV": [2.04, 2.01], "ionisation_energy_hse06_eV": [2.94, 2.91], "electron_affinity_hse06_eV": [1.8, 1.77], "filled_surface_states_above_valence_top_eV": 0.43, "mean_tensile_surface_stress_averaged_over_directions_N_per_m": 0.3, "outer_atoms_move_out_from_slab_middle_A": [{"Sr": -0.79}, {"Sr": -0.73}]}, "structure": {"cell": {"a": 8.29, "c": 6.335}, "sites": [["Ba", "3f", 0.368, 0, 0], ["Sr", "3g", 0.6878, 0, 0.5], ["As", "2e", 0, 0, 0.1983], ["P", "4h", "1/3", "2/3", 0.3199]], "relaxed_in": "r²SCAN+rVV10", "starting_structure": "a calculated one from the Open Quantum Materials Database", "slab": {"atoms": 120, "thickness_A": 23.8, "surface_cell": {"a": 10.43, "b": 15.69, "gamma": 75.8}}}, "ground_state": {"method": "r²SCAN+rVV10", "program": "dft", "energy_above_hull_meV_per_atom": 11, "magnetic_order": "none"}, "notes_on_the_results": {"notes": ["Relaxing moves Sr atoms by up to 1.9 Å, so the values are of a face that has rearranged, and may no longer end as it was cut.", "Another cut of this face gives 0.82 J/m², as the mean of its two sides.", "The remaining notes are on the crystal's structure and ground state.", "At its size, the gap in r²SCAN+rVV10 is typically 20 to 40% too narrow, by our tests, and can be under half the real one."]}, "run_times": {"this_property": ["The learned potential PET-OMat, first guess at the structure, which DFT may not use (12 atoms): 7 s on 4 vCPUs (Intel Xeon).", "The learned potential PET-OMat, screening and relaxations of candidate slabs, 3 runs (at most 128 atoms): from 59 s (1 face) to 4.5 min (12 faces) on 16 vCPUs (AMD EPYC), summing to 7.0 min.", "r²SCAN+rVV10 single point, 26 runs: from 15 s (24 atoms, 54 k-points) to 14 min (120 atoms, 24 k-points, cell with vacuum) on 16 vCPUs, summing to 75 min.", "r²SCAN+rVV10 single point, 4 runs: from 29 s (24 atoms, 6 k-points, cell with vacuum) to 45 s (12 atoms, 96 k-points) on 4 vCPUs (Intel Xeon), summing to 2.3 min.", "r²SCAN+rVV10 relaxation in a fixed cell, 12 runs (cell with vacuum): from 29 s (24 atoms, 12 k-points, 5 steps) to 7.9 min (72 atoms, 6 k-points, 14 steps) on 16 vCPUs (Intel Xeon), summing to 33 min.", "r²SCAN+rVV10 single point with band energies, 3 runs (cell with vacuum): from 52 s (36 atoms, 20 k-points, bands at 16 k-points) to 12 min (120 atoms, 6 k-points, bands at 14 k-points) on 16 vCPUs (Intel Xeon), summing to 14 min.", "r²SCAN+rVV10 single point with band energies (12 atoms, 80 k-points, bands at 1 k-point): 15 s on 4 vCPUs (Intel Xeon).", "HSE06 single point with band energies (12 atoms, 80 k-points, bands at 1 k-point): 51 s on 16 vCPUs (Intel Xeon).", "HSE06 single point, 5 runs (cell with vacuum): from 57 s (24 atoms, 6 k-points) to 12 min (72 atoms, 4 k-points) on 16 vCPUs (Intel Xeon), summing to 24 min.", "Together these used 41 vCPU-hours.", "These runs were for 5 cuts of its faces together."]}}